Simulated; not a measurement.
{"step": "HCOOH* + F* → HCOO* + HF*", "covered_by": "F*, 14 in the cell, or 12.8 a nm²", "face": "Ir(211)", "about": "Part of a network of reactions for the thermal atomic layer deposition of Ir on itself. The slab was cut from the crystal at rev-vdW-DF2's lattice (a = 3.859 Å), and is 8.5 Å thick, with its lowest 50% of atoms held. It has (111) terraces three atoms wide, between (100) steps. In rev-vdW-DF2's tests of this slab with Cl, CO and an adatom, a finer k-mesh than the energies' moved an energy of adsorption by up to 0.008 eV (0.4%), a wider cell (where the site was the same) by 0.009 eV (0.5%), and more held layers by 0.02 eV (1.2%), where the percentages are of those energies' mean size.", "method": "Plane-wave PAW DFT in our DFT code. rev-vdW-DF2 made the structures and vibrations, from starts that learned potentials proposed, and r²SCAN+rVV10, optB88-vdW and RPBE are single points on those structures. optB88-vdW is close kin to rev-vdW-DF2, so their agreement shows little. RPBE has no dispersion, so it binds large fragments too weakly, to the slab and to each other. A star marks what is adsorbed. Energies are electronic, with no zero-point energy unless they say so. PET-MAD ran with D3 dispersion. The slab is Ir72, with its lowest 36 atoms held, in a cell of 1.09 nm² by 25 Å, with a dipole correction. Its k-mesh is 2×2 shifted for structures and 3×3 shifted for energies, which are extrapolated from a Gaussian smearing of 0.2 eV. Each energy had a search for lower electronic states. rev-vdW-DF2's also tested for a magnet, and the other methods have spin only where it found one. In a bond or a structure the slab's atoms are marked (s) and the layer's (l), and z is from the slab's highest atom under the layer alone. Atoms count as bonded within 1.22 times the sum of their covalent radii plus 0.1 Å, and hollows of different stacking aren't told apart. Wavenumbers are with the slab held still, so by the reduced mass the stretch of a bond to one of its atoms is too low, by up to about half where that atom is much the lighter. The layer is held still too, so the stretch of a heavy atom's bond to one of its light atoms can be several times too low. The layer's copies are spectators, and whatever the equation names is added to them. Every structure has that same count, which stay whole on the slab but are arranged anew, and its energy is taken against the layer alone, as its own search arranged it, which needn't be the lowest way. What is added can squeeze the spectators into the rest of a small cell, which can cost more than on a wide face at this coverage. Only a metal atom that is added, bare or in a complex, may bond to spectators, and not if one of its ligands is their like. Any other bond to one counts as another species, and so as another step. Whether such a layer would form, or last at a process's temperature, isn't tested here. Each reactant and product is at its lowest found, in a cell of its own with the whole layer.", "the_layer_alone_in_rev-vdW-DF2": {"copies_by_their_bonds": {"F to 2 Ir": 8, "F to 1 Ir": 6}}, "search": "The learned potential PET-MAD began 18 scans and 40 guesses with the bonds half made, tried tops in 64 further arrangements of the spectators, and refined the lowest. DFT tried 3 of its lowest paths, and a lower one may exist. Moves between sites, of the spectators too, are taken to be faster than the step.", "known_errors": ["Against 15 barriers of small molecules on Ru, Rh, Ir and NiAl, derived from measurements (three are those of functionals that match molecular beams, one of them RPBE), the mean absolute error was 0.41 eV (46% of the mean size) in rev-vdW-DF2, 0.50 (55%) in r²SCAN+rVV10, 0.35 (39%) in optB88-vdW and 0.16 (18%) in RPBE. On average rev-vdW-DF2 put the 7 from the gas 0.56 eV (77%) too low, the 5 splittings on the surface 0.29 eV (31%) too low and the 3 recombinations 0.28 eV (22%) too high. In rev-vdW-DF2, 29 differences between them of over 0.2 eV (0.87 on average) were 58% off, and 86% had the right sign. So rev-vdW-DF2 missed our pass mark (0.2 eV and 25%, with differences under 50% off and 85% right in sign). RPBE met it. Trends between faces are barely tested. No measured case had a halogen, a precursor or a large ligand, or was on Mo or a silicide.", "That check is of clean faces. Among spectators only two values were checked, water's binding among O on Ru and CO's barrier to burning among O on Rh (with 0.44 of a layer, against the measured 0.5), and the mean absolute error was 0.18 eV (20% of the mean size) in rev-vdW-DF2, 0.33 (37%) in r²SCAN+rVV10, 0.18 (21%) in optB88-vdW and 0.27 (30%) in RPBE. These are too few for a pass.", "A lower arrangement may exist. A fragment that is no step's reactant has seldom had such a start.", "Of 161 random states and tops on covered faces, a search twice as long from another seed found one lower by over 0.1 eV for 29 (18%), by 1.12 eV at most, and only a higher one for 25. It found one for 1 of the 2 that had none.", "In 14 random cases with no spin in the narrower cells, VASP's r²SCAN+rVV10 gave the saddles' heights over their two ends within 0.008 eV of this program's on average (1.0% of their mean size), and 0.04 eV at worst."], "outcome": "The top is a saddle that was converged on DFT's forces, with a negative curvature along its mode. DFT relaxations from its two sides gave the structures before and after it. Those could stop at 0.05 eV/Å, so either may be a shelf and no true minimum.", "top_above_the_reactants_eV": {"covered": {"rev-vdW-DF2": 1.07, "r²SCAN+rVV10": 0.33, "optB88-vdW": 1.04, "RPBE": 1.63, "range": "1.30 eV, 128% of their mean size (0.74 eV without RPBE)"}, "clean": {"rev-vdW-DF2": 0.03, "r²SCAN+rVV10": 0.02, "optB88-vdW": 0.06, "RPBE": 0.12}}, "top_above_the_products_eV": {"covered": {"rev-vdW-DF2": 0.83, "r²SCAN+rVV10": 1.06, "optB88-vdW": 0.77, "RPBE": 0.35, "range": "0.71 eV, 94% of their mean size (0.29 eV without RPBE)"}, "clean": {"rev-vdW-DF2": 0.38, "r²SCAN+rVV10": 0.33, "optB88-vdW": 0.39, "RPBE": 0.52}}, "reaction_energy_eV": {"covered": {"rev-vdW-DF2": 0.24, "r²SCAN+rVV10": -0.73, "optB88-vdW": 0.27, "RPBE": 1.28, "range": "2.01 eV, 319% of their mean size (1.00 eV without RPBE)", "signs": "differ"}, "clean": {"rev-vdW-DF2": -0.35, "r²SCAN+rVV10": -0.31, "optB88-vdW": -0.33, "RPBE": -0.4}}, "rise_of_the_top_from_the_clean_face_eV": {"rev-vdW-DF2": 1.8, "r²SCAN+rVV10": 1.66, "optB88-vdW": 1.78, "RPBE": 2.39, "range": "0.73 eV, 38% of their mean size (0.14 eV without RPBE)", "signs": "agree"}, "rates": {"about": "By transition-state theory, at kT/h over the highest in free energy of the top and the two sides, with no tunnelling, diffusion or count of equivalent paths. Where two fragments meet, a constant is per site, and is to be multiplied by both coverages. The adsorbate's atoms vibrate harmonically on a rigid slab, with imaginary modes and those under 50 cm⁻¹ raised to that, which understates the entropy of what is loosely bound. They leave out the layer's own vibrations and the entropy of its arrangements.", "°C": [200, 300, 400], "forward": {"rev-vdW-DF2_zero_point_change_to_the_top_eV": -0.08, "rev-vdW-DF2_prefactor_over_the_top_at_300_°C_per_s": "7.1e+12", "log10_rate_constant_per_s": {"rev-vdW-DF2": [2.3, 4.2, 5.5], "r²SCAN+rVV10": [10.1, 10.7, 11.1], "optB88-vdW": [2.5, 4.4, 5.7], "RPBE": [-3.7, -0.8, 1.3], "range": [13.8, 11.5, 9.8], "range_without_RPBE": [7.8, 6.5, 5.6]}}, "backward": {"rev-vdW-DF2_zero_point_change_to_the_top_eV": -0.04, "rev-vdW-DF2_prefactor_over_the_top_at_300_°C_per_s": "6.3e+13", "log10_rate_constant_per_s": {"rev-vdW-DF2": [5.3, 6.9, 8.0], "r²SCAN+rVV10": [2.8, 4.8, 6.3], "optB88-vdW": [5.9, 7.4, 8.4], "RPBE": [10.4, 11.1, 11.6], "range": [7.6, 6.3, 5.3], "range_without_RPBE": [3.1, 2.6, 2.1]}}}, "in_rev-vdW-DF2": {"apart": {"HCOOH*": "O to 1 Ir", "F*": "F to 1 Ir", "HF*": "F to 1 Ir", "HCOO*": "O to 1 Ir (×2)"}, "along_the_path": {"before": {"eV_against_the_top_on_the_structures_mesh": -0.71, "parting_O4–H5_Å": 1.03, "forming_H5–F6_Å": 1.46, "bonded": "O to 1 Ir; F to 1 Ir"}, "top": {"eV_against_the_top_on_the_structures_mesh": 0.0, "parting_O4–H5_Å": 2.06, "forming_H5–F6_Å": 0.97, "bonded": "O to 2 Ir; F to 1 Ir"}, "after": {"eV_against_the_top_on_the_structures_mesh": -0.09, "parting_O4–H5_Å": 2.76, "forming_H5–F6_Å": 1.05, "bonded": "O to 2 Ir; F to 1 Ir"}}, "at_the_top": {"bonds_to_the_slab_Å": {"O1–Ir(s)": [2.09, 2.12], "F6–Ir(s)": [2.25]}, "own_bonds_Å": {"O1–C2": 1.38, "C2–H3": 1.1, "C2–O4": 1.2, "H5–F6": 0.97}, "bader_charge_e": -0.27, "bader_charges_e": {"O1": -0.95, "C2": 1.53, "H3": 0.14, "O4": -1.08, "H5": 0.73, "F6": -0.66}, "work_function_eV": {"the_layer_alone": 7.7, "with_it": 7.39}, "wavenumbers_cm-1": "375i 99 122 140 198 205 255 275 314 352 692 822 945 967 1307 1728 2970 3256", "to_the_nearest_spectators_Å": ["H5–F(l) 1.84", "F6–F(l) 2.56", "F6–F(l) 2.63"], "structure_Å": "O1 0.00 0.00 1.59; C2 -0.50 -0.55 2.75; H3 -1.24 0.13 3.21; O4 -0.12 -1.60 3.19; H5 -0.28 -2.98 1.67; F6 0.38 -3.60 1.33; Ir(s) -1.07 0.93 0.01; Ir(s) 1.02 -0.71 -0.09; Ir(s) 0.80 -3.17 -0.84; F(l) -1.72 -2.03 1.03; F(l) -1.92 -4.40 0.50; F(l) 0.18 -6.08 0.47"}}, "notes": ["HF* is bound differently on the clean face (no bond to the slab), so the two faces' values are of unlike states.", "On the clean face, the saddle's mode hardly changes the reacting O–H or H–F distance, so it's mainly another motion, such as a turn, a slide or an approach to the slab."], "doubts": ["Some of these results are doubtful; see the notes after them."], "notes_on_the_results": {"doubts": ["In rev-vdW-DF2 2 of 6 starts of HF* didn't stay as they were. The lowest of those bonded to a spectator, or changed or pushed off one, 0.01 eV below the given state, which may be short-lived."]}, "run_times": ["a search for a fragment's layers with the learned potential PET-MAD (98 atoms): 3,313 s on 16 vCPUs (AMD EPYC).", "anneals by molecular dynamics, and relaxations with a learned potential, and not DFT (86 atoms): 99 s on one shared H100.", "relaxations with a learned potential, and not DFT (86 atoms): 2 s on one shared H100.", "rev-vdW-DF2 relaxation of a slab in our DFT code, 5 runs (86 atoms): 66 to 201 s each on 16 vCPUs (AMD EPYC, Intel Xeon).", "rev-vdW-DF2 single point on a slab in our DFT code, with a search for lower electronic states, 3 runs (86 to 92 atoms): 36 to 845 s each on 16 vCPUs (AMD EPYC, Intel Xeon).", "a search for a fragment's poses with the learned potential PET-MAD (77 atoms): 428 s on 16 vCPUs (AMD EPYC).", "a search for a step's saddles with the learned potential PET-MAD, 2 runs (78 to 92 atoms): 1,962 to 2,853 s each on 16 vCPUs (AMD EPYC, Intel Xeon).", "a search for a fragment's poses among spectators with the learned potential PET-MAD (91 atoms): 489 s on 16 vCPUs (AMD EPYC).", "rev-vdW-DF2 search for a saddle and its ends in our DFT code, with the learned potential PET-MAD choosing the steps (92 atoms): 915 s on 16 vCPUs (AMD EPYC).", "r²SCAN+rVV10 single point on a slab in our DFT code, with a search for lower electronic states, 2 runs (86 to 92 atoms): 187 to 493 s each on 16 vCPUs (AMD EPYC, Intel Xeon).", "optB88-vdW single point on a slab in our DFT code, with a search for lower electronic states, 2 runs (86 to 92 atoms): 60 to 71 s each on 16 vCPUs (AMD EPYC).", "RPBE single point on a slab in our DFT code, with a search for lower electronic states, 2 runs (86 to 92 atoms): 53 to 90 s each on 16 vCPUs (AMD EPYC).", "rev-vdW-DF2 force constants of an adsorbate by finite differences in our DFT code (92 atoms): 1,129 s on 16 vCPUs (Intel Xeon)."]}